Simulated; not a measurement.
{"formula": "AgHg2BS4", "space_group": "Pmn2_1", "property": "band gap", "method": {"name": "HSE06, without phonons or spin–orbit coupling, but for the values that name the coupling", "program": "dft", "known_error": "In our tests on 80 compounds of Cu or Ag, HSE06 missed the measured gap by 0.35 eV on average, and was usually too narrow."}, "notes": ["The change that spin–orbit coupling makes to the gap is from HSE06 made self-consistent with it."], "structure": {"cell": {"a": 7.796, "b": 6.621, "c": 6.456}, "sites": [["Ag", "2a", 0, 0.148, 0], ["Hg", "4b", 0.2432, 0.2992, 0.4694], ["B", "2a", 0, 0.8108, 0.4944], ["S", "2a", 0, 0.0816, 0.6084], ["S", "2a", 0, 0.8099, 0.1947], ["S", "4b", 0.2088, 0.6784, 0.5848]], "relaxed_in": "r²SCAN", "starting_structure": "a calculated one from the Alexandria database"}, "values": {"band_gap_eV": 1.64, "gap_type": "direct", "valence_top_at": "Γ", "conduction_bottom_at": "Γ", "least_direct_gap_eV": 1.64, "band_gap_with_spin_orbit_eV": 1.63, "least_direct_gap_with_spin_orbit_eV": 1.63}, "ground_state": {"method": "r²SCAN", "program": "dft", "energy_above_hull_meV_per_atom": 29, "band_gap_eV": 0.99, "band_gap_with_spin_orbit_eV": 0.97, "magnetic_order": "none"}, "run_times": {"this_property": ["HSE06 single point with band energies, 2 runs (16 atoms): 19 s (3×3×3 k-mesh, bands at 1 k-point) and 46 s (54 k-points, bands at 2 k-points) on 16 vCPUs (AMD EPYC).", "HSE06+SOC single point with band energies (16 atoms, 3×3×3 k-mesh, bands at 1 k-point): 2.7 min on 16 vCPUs (AMD EPYC).", "Together these used 60 vCPU-minutes."]}}